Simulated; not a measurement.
{"title": "Oxidant's insertion, on α-cristobalite SiO₂(101) with 4.9 single silanols per nm²: first SiH₂(NHtBu)₂ binds at O–H and loses NHtBu as tBuNH₂; and in this step N₂O puts one oxygen into the grafted atom's bond to H", "sort": "oxidant's insertion", "process": "Steps of this sort occur in a co-reactant's half-cycle of atomic layer deposition. These molecules and this surface are one of many combinations that were calculated for comparison, and need not be a working process.", "equation": "O–SiH₂(NHtBu)* + N₂O → O–SiH(NHtBu)(OH)* + N₂", "notation": "A star marks what is bound to the surface. The atoms before a grafted atom count the surface's hydrogens that its ligands have taken, and it may be bonded to more. NHtBu is tert-butylamido.", "surface": "α-cristobalite SiO₂(101) with 4.9 single silanols per nm², carrying the product of O–H* + SiH₂(NHtBu)₂ → O–SiH₂(NHtBu)* + tBuNH₂. Its Si atom is bonded to one O of the face's own", "molecules": ["SiH₂(NHtBu)₂, bis(tert-butylamino)silane (BTBAS)", "N₂O, nitrous oxide"], "series": [{"series": "on α-cristobalite SiO₂(101) with 4.9 single silanols per nm²: first SiH₂(NHtBu)₂ binds at O–H and loses NHtBu as tBuNH₂; and in this step a molecule puts one oxygen into the grafted atom's bond to H", "what_changes": "the molecule", "here": "N₂O"}], "method": {"slab": "The slab was cut from the bulk crystal, with two sheets of tetrahedra. Its lowest layers are held at the bulk's places, and their cut bonds are capped with H. Its top was annealed with the learned potential PET-MAD-S 1.6, and r²SCAN+rVV10 then chose among several forms. The cell has r²SCAN+rVV10's own lattice constants. For this record DFT relaxed all but the 40 held atoms of the slab's 129 (Si₃₃C₄H₂₇NO₆₄), in a periodic cell of 12.86 by 12.86 Å at 99° (1.63 nm²) that is 27.5 Å high. Any DFT that went into making the slab beforehand, as for its lattice constants, was done in our DFT code, another plane-wave PAW code.", "dft": "Plane-wave PAW DFT in VASP 6.6.1, with a cutoff of 500 eV, the Γ point alone, Gaussian smearing of 0.01 eV and a dipole correction. Each gas is one molecule in a box, at the same cutoff. The PAW datasets are VASP's C_GW_new, H_GW, N_GW_new, O_GW_new and Si, whose projectors are applied in real space on slabs. Structures were converged on r²SCAN+rVV10's own forces, to 0.03 eV/Å unless a doubt says otherwise, by our optimiser, in which a learned potential only chooses the next point. Each energy is then a single point from a fresh start, with its total moment held at a whole number. Where a closed shell on a slab had orbitals that polarise easily, or a narrow gap, a start with opposed moments was tried too, and a triplet if that won, if the gap was narrow or, in r²SCAN+rVV10, if one atom had filled and empty levels close together. A molecule with a small gap was tried at other total moments. Other methods began from r²SCAN+rVV10's moments, and on a slab kept an open shell's total. The lowest state is given, and that search can miss a lower one. The values in HSE06-D3(BJ), rev-vdW-DF2 and RPBE are such single points on r²SCAN+rVV10's structures, and not those methods' own minima or saddles. RPBE has no dispersion term, so can put a state that dispersion binds, as it does a large adsorbed molecule, far too high. Short launches in RPBE start each run, seed its spins, and print the charges of r²SCAN+rVV10's orbitals, which they then hold still. Their energies and forces, of which VASP can warn, aren't used.", "search": "Paths were searched with the potential PET-MAD (PET-MAD-S 1.6, learned from r²SCAN without spin), with D3(BJ) added. From 2 choices of reacting atoms it relaxed 282 poses with the bonds half made, tried to climb from 34 of them to saddles, and drove the bonds from 20 other starts, and found 22 paths, repeats included. A second learned potential made 168 further searches for saddles and relaxed 200 poses of the adsorbed gas. 9 of the lowest paths were then tried in DFT. The record gives one that runs downhill from the gas if there is one, and otherwise the lowest, preferring those without side reactions. Each saddle has a negative curvature in DFT, and was followed down on both sides. A lower path, or another reaction altogether, may exist. Any barrier between the gas and the path's start wasn't searched for in DFT.", "clusters": "A value “on a cluster” is the slab's in HSE06-D3(BJ), plus the named method's less HSE06-D3(BJ)'s on H5N3O2Si, which is cut from each structure around the reacting atoms, with H on its 2 cut bonds. A gas is its own cluster. Those runs are PySCF's, all-electron and scalar-relativistic (X2C), with density fitting and no counterpoise correction. The functionals are in x2c-TZVPPall with added diffuse functions, and the VV10 and rVV10 terms are evaluated on densities that were converged without them. CCSD(T) is on restricted Hartree–Fock orbitals in x2c-TZVPPall, with a frozen core, and without the empty natural orbitals that MP2 and HSE06 hardly fill. MP2 adds those orbitals and the step to x2c-QZVPPall with diffuse functions, without extrapolating. Whatever the cluster leaves out, such as most of a molecule's binding by dispersion, stays the hybrid's. As a test of the cut, the change from r²SCAN+rVV10 to HSE06-D3(BJ) in the barrier differs by 0.01 eV between cluster and slab, or 1% of that value. In six other cases, ωB97M-V's values on a cluster lay a mean 0.07 eV (6%) from its values on the whole slab in our DFT code, mostly binding more, and 0.19 eV (25%) for one adsorption.", "zero_point_terms": "They are harmonic, from the vibrations of 9 atoms at and around the reacting bonds, with all the others held. Each is for r²SCAN+rVV10's own states, and needn't suit a method whose value is between others. DFT's are from central differences of 0.03 Å, which soften the turning of an X–H, so that a free H₂'s or HF's reads up to about 200i cm⁻¹. "}, "known_errors": ["This sort of step hasn't been checked against measurements. Where 17 of our saddles' energies from the gas were set against experiments, mostly for small molecules on silicon and metals, r²SCAN+rVV10 was off by 0.38 eV on average (70% of their mean size), and too low in 16. On the same structures the error was 0.30 eV (55%) in rev-vdW-DF2, 0.28 eV (51%) in RPBE. These checks, and any counts of repeated searches, are from calculations in our DFT code, another code. On our DFT code's structures for 81 cases, VASP's barriers and energies differed from that code's by a mean 0.016 eV in r²SCAN+rVV10 (1.4% of their mean size), by 0.009 eV or less in HSE06-D3(BJ) and RPBE (under 1%), and by 0.031 eV in rev-vdW-DF2 (3%). In the 38 quickest of 64 cases that were repeated whole, r²SCAN+rVV10's values differed by a median 0.013 eV (1%). But three of those searches ended with another path or site, and had values up to fourfold, or 1.5 eV, apart.", "In 97 random steps of this kind, searched with one potential, a second search with twice the tries found a path more than 0.1 eV lower, or one with no barrier, in 16, where barriers averaged 0.9 eV. Three slower ones hadn't ended, and neither search can find a mechanism that wasn't among its routes.", "In our DFT code, a finer k-mesh moved barriers and reaction energies by under 0.01 eV on average (under 1%), and by 0.17 eV at most.", "Energies are electronic ones, extrapolated to no smearing, with no zero-point, thermal or entropy terms and no spin–orbit coupling. They hold for this slab and coverage, and the slab's size wasn't varied for this case."], "doubts": ["Some of these results are doubtful; see the notes after them."], "reacting_bonds": {"site_and_mechanism": "with the oxygen entering the bond", "bonds_to_form": ["Si112–O132", "H113–O132"], "bonds_to_break": ["Si112–H113", "O132–N131"]}, "outcome": "One saddle was found on the path.", "values": [{"quantity": "barrier", "definition": "The energy of the saddle less that of the adsorbed complex. The path itself starts 0.05 eV above the latter, and no barrier between those two was calculated.", "eV": {"r²SCAN+rVV10": 2.09, "CCSD(T) on a cluster": 2.17, "HSE06-D3(BJ)": 2.22, "rev-vdW-DF2": 1.91, "RPBE": 1.96, "ωB97M-V on a cluster": 2.12}, "agreement": "The slab's 3 methods with dispersion span 0.31 eV, or 15% of r²SCAN+rVV10's value.", "zero_point_term_to_add_eV": {"r²SCAN+rVV10": -0.12}}, {"quantity": "saddle's energy from the gas", "definition": "The energy of the saddle less that of the reactants apart. It's negative where the saddle lies below the gas's level.", "eV": {"r²SCAN+rVV10": 1.76, "CCSD(T) on a cluster": 1.88, "HSE06-D3(BJ)": 1.94, "rev-vdW-DF2": 1.66, "RPBE": 2.15, "ωB97M-V on a cluster": 1.83}, "agreement": "The slab's 3 methods with dispersion agree on the sign, and span 0.28 eV, or 16% of r²SCAN+rVV10's value. RPBE, without dispersion, has the same sign as r²SCAN+rVV10.", "zero_point_term_to_add_eV": {"r²SCAN+rVV10": -0.09}}, {"quantity": "reverse barrier", "definition": "The energy of the saddle less that of the path's end.", "eV": {"r²SCAN+rVV10": 6.16, "CCSD(T) on a cluster": 6.83, "HSE06-D3(BJ)": 6.38, "rev-vdW-DF2": 5.72, "RPBE": 5.69, "ωB97M-V on a cluster": 6.78}, "agreement": "The slab's 3 methods with dispersion span 0.66 eV, or 11% of r²SCAN+rVV10's value.", "zero_point_term_to_add_eV": {"r²SCAN+rVV10": -0.15}}, {"quantity": "largest rise", "definition": "Each method's own largest rise from one state to a later one, between the reactants and the products, among the states that it calculated. In r²SCAN+rVV10 it's from the adsorbed complex to the saddle.", "eV": {"r²SCAN+rVV10": 2.09, "CCSD(T) on a cluster": 2.17, "HSE06-D3(BJ)": 2.22, "rev-vdW-DF2": 1.91, "RPBE": 2.15, "ωB97M-V on a cluster": 2.12}, "agreement": "The slab's 3 methods with dispersion span 0.31 eV, or 15% of r²SCAN+rVV10's value.", "zero_point_term_to_add_eV": {"r²SCAN+rVV10": -0.12}}, {"quantity": "adsorption energy", "definition": "The energy of the adsorbed complex less that of the reactants apart. It's negative where the gas binds, before it reacts. Only places near the reacting sites were searched.", "eV": {"r²SCAN+rVV10": -0.32, "CCSD(T) on a cluster": -0.29, "HSE06-D3(BJ)": -0.27, "rev-vdW-DF2": -0.24, "RPBE": 0.2, "ωB97M-V on a cluster": -0.29}, "agreement": "The slab's 3 methods with dispersion agree on the sign, and span 0.08 eV, or 25% of r²SCAN+rVV10's value. RPBE, without dispersion, has the opposite sign to r²SCAN+rVV10.", "zero_point_term_to_add_eV": {"r²SCAN+rVV10": 0.03}}, {"quantity": "reaction energy", "definition": "The energy of the products apart less that of the reactants apart. It's negative where the step releases energy. The surface after was relaxed from this path's end, and may not be in its lowest form.", "eV": {"r²SCAN+rVV10": -4.23, "CCSD(T) on a cluster": -4.8, "HSE06-D3(BJ)": -4.29, "rev-vdW-DF2": -3.92, "RPBE": -3.68, "ωB97M-V on a cluster": -4.81}, "agreement": "The slab's 3 methods with dispersion agree on the sign, and span 0.37 eV, or 9% of r²SCAN+rVV10's value. RPBE, without dispersion, has the same sign as r²SCAN+rVV10.", "zero_point_term_to_add_eV": {"r²SCAN+rVV10": 0.04}}, {"quantity": "reaction energy before anything leaves", "definition": "The energy of the path's end less that of the reactants apart.", "eV": {"r²SCAN+rVV10": -4.39, "CCSD(T) on a cluster": -4.95, "HSE06-D3(BJ)": -4.44, "rev-vdW-DF2": -4.05, "RPBE": -3.53, "ωB97M-V on a cluster": -4.95}, "agreement": "The slab's 3 methods with dispersion agree on the sign, and span 0.39 eV, or 9% of r²SCAN+rVV10's value. RPBE, without dispersion, has the same sign as r²SCAN+rVV10.", "zero_point_term_to_add_eV": {"r²SCAN+rVV10": 0.06}}, {"quantity": "desorption energy of what leaves", "definition": "The energy of the products apart less that of the path's end. It includes the surface's relaxation afterwards, and no barrier to it was searched for.", "eV": {"r²SCAN+rVV10": 0.16, "CCSD(T) on a cluster": 0.14, "HSE06-D3(BJ)": 0.15, "rev-vdW-DF2": 0.14, "RPBE": -0.15, "ωB97M-V on a cluster": 0.14}, "agreement": "The slab's 3 methods with dispersion agree on the sign, and span 0.02 eV, or 12% of r²SCAN+rVV10's value. RPBE, without dispersion, has the opposite sign to r²SCAN+rVV10.", "zero_point_term_to_add_eV": {"r²SCAN+rVV10": -0.02}}], "rate_constants": {"about": "log₁₀ of rates in s⁻¹ over one saddle at one site, by harmonic transition-state theory. Each takes its method's energies, and r²SCAN+rVV10's quantum vibrations of the atoms that the zero-point terms cover, with those under 50 cm⁻¹ raised to that. The spread is that of the methods with dispersion. It isn't the whole error, since tunnelling, other paths, anharmonic motion and the other atoms' entropy are left out. None is given where a barrier is too low for the theory, or from a molecule that the method binds by under 3kT. They haven't been checked against measurements, and aren't rates of growth or etching.", "tables": [{"of": "From the gas over the saddle. It's for a free site and an ideal gas at 1 Torr, and holds while adsorbed molecules mostly desorb again. None is given where they would mostly fill the site.", "rates": [{"celsius": 100, "log10_per_second": {"r²SCAN+rVV10": -20.2, "CCSD(T) on a cluster": -21.7, "HSE06-D3(BJ)": -22.6, "rev-vdW-DF2": -18.8, "RPBE": -25.4, "ωB97M-V on a cluster": -21.0}, "spread_in_decades": 3.8}, {"celsius": 200, "log10_per_second": {"r²SCAN+rVV10": -15.2, "CCSD(T) on a cluster": -16.4, "HSE06-D3(BJ)": -17.1, "rev-vdW-DF2": -14.1, "RPBE": -19.3, "ωB97M-V on a cluster": -15.9}, "spread_in_decades": 3.0}, {"celsius": 300, "log10_per_second": {"r²SCAN+rVV10": -11.9, "CCSD(T) on a cluster": -12.9, "HSE06-D3(BJ)": -13.5, "rev-vdW-DF2": -11.0, "RPBE": -15.3, "ωB97M-V on a cluster": -12.5}, "spread_in_decades": 2.5}, {"celsius": 400, "log10_per_second": {"r²SCAN+rVV10": -9.6, "CCSD(T) on a cluster": -10.5, "HSE06-D3(BJ)": -10.9, "rev-vdW-DF2": -8.8, "RPBE": -12.5, "ωB97M-V on a cluster": -10.1}, "spread_in_decades": 2.1}]}, {"of": "From the adsorbed complex over the saddle. The molecule can desorb instead, so this doesn't rank gases by how readily they react.", "rates": [{"celsius": 100, "log10_per_second": {"r²SCAN+rVV10": -13.9, "CCSD(T) on a cluster": -15.0, "HSE06-D3(BJ)": -15.6, "rev-vdW-DF2": -11.4, "RPBE": null, "ωB97M-V on a cluster": -14.3}, "spread_in_decades": 4.2}, {"celsius": 200, "log10_per_second": {"r²SCAN+rVV10": -8.1, "CCSD(T) on a cluster": -9.0, "HSE06-D3(BJ)": -9.5, "rev-vdW-DF2": -6.2, "RPBE": null, "ωB97M-V on a cluster": -8.5}, "spread_in_decades": 3.3}, {"celsius": 300, "log10_per_second": {"r²SCAN+rVV10": -4.4, "CCSD(T) on a cluster": -5.1, "HSE06-D3(BJ)": -5.5, "rev-vdW-DF2": -2.8, "RPBE": null, "ωB97M-V on a cluster": -4.7}, "spread_in_decades": 2.7}, {"celsius": 400, "log10_per_second": {"r²SCAN+rVV10": -1.8, "CCSD(T) on a cluster": -2.4, "HSE06-D3(BJ)": -2.7, "rev-vdW-DF2": -0.4, "RPBE": null, "ωB97M-V on a cluster": -2.0}, "spread_in_decades": 2.3}]}, {"of": "Backwards from the path's end over the saddle. The molecule can desorb instead, so this doesn't rank gases by how readily they react.", "rates": [{"celsius": 100, "log10_per_second": {"r²SCAN+rVV10": -68.9, "CCSD(T) on a cluster": -78.0, "HSE06-D3(BJ)": -72.0, "rev-vdW-DF2": -63.0, "RPBE": null, "ωB97M-V on a cluster": -77.3}, "spread_in_decades": 15.0}, {"celsius": 200, "log10_per_second": {"r²SCAN+rVV10": -51.8, "CCSD(T) on a cluster": -58.9, "HSE06-D3(BJ)": -54.2, "rev-vdW-DF2": null, "RPBE": null, "ωB97M-V on a cluster": -58.4}}]}]}, "notes": ["A separate search over sites and conformers found no product of this equation alone that lies more than 0.05 eV below this path's.", "HSE06-D3(BJ)'s exact exchange is on VASP's coarser grid (PRECFOCK = Fast). "], "states": {"about": "All of these are r²SCAN+rVV10's, unless a key names another method. An atom's number is its place in the cell, and a bonded neighbour is any atom within about 1.3 times the sum of the covalent radii, which at a saddle can be a mere contact. Energies count from the surface before the step, with any arriving gas far away. An imaginary wavenumber is from DFT's curvature along a direction that the optimiser's model gave, so its size is roughly a lower limit. Stiff vibrations are the harmonic ones above 1300 cm⁻¹, of the atoms around the reacting bonds alone. A slab's gap and edges are those of the whole thin slab at its k-points, surface states and underside included, so they aren't the material's own. Where a molecule has no bound empty level, its LUMO is a state of its box. The dipole is the whole cell's, and is positive where its positive end is on top. Bader's charges are from VASP's smooth valence density, in basins that critic2 found, and in tests lay up to 0.23 e from those of our DFT code (about 6% of Si's, and 10% of H's). Bader's charges are left out where their basins were doubtful, and on a slab with covalent bonds between like atoms, where their signs can mislead. Hirshfeld's are on another scale, and are usually several times smaller. ", "in_order": [{"state": "the surface before the step", "is": "a minimum", "lengths_Å": {"Si112–H113": 1.48}, "stiff_vibrations_per_cm": [1354, 2215, 2222, 3390], "bonded_neighbours_Å": {"Si112": "H113 1.48, H114 1.48, O104 1.63, N119 1.74", "H113": "Si112 1.48"}, "bader_charges_e": {"Si112": 2.89, "H113": -0.66}, "hirshfeld_charges_e": {"Si112": 0.44, "H113": -0.08}, "gap_eV": {"r²SCAN+rVV10": 5.27, "HSE06-D3(BJ)": 6.1}, "band_edges_from_the_vacuum_eV": {"r²SCAN+rVV10": {"highest_filled": -6.45, "lowest_empty": -1.18}, "HSE06-D3(BJ)": {"highest_filled": -7.13, "lowest_empty": -1.03}}, "dipole_e_Å": 0.26}, {"state": "the arriving gas", "is": "a molecule of N₂O", "lengths_Å": {"O132–N131": 1.18}, "stiff_vibrations_per_cm": [1355, 2382], "bonded_neighbours_Å": {"N131": "N130 1.13, O132 1.18", "O132": "N131 1.18"}, "bader_charges_e": {"N131": 0.11, "O132": -0.4}, "hirshfeld_charges_e": {"N131": 0.21, "O132": -0.12}, "homo_lumo_gap_eV": {"r²SCAN+rVV10": 7.38, "HSE06-D3(BJ)": 8.59}}, {"state": "the adsorbed complex", "is": "a minimum off the path, the lowest that was found with the gas whole, which may lie at another site", "energy_eV": -0.32, "lengths_Å": {"O132–N131": 1.19, "O132–H108": 2.14, "O132–Si112": 3.25}, "stiff_vibrations_per_cm": [1341, 1355, 2208, 2219, 2386, 3385], "bonded_neighbours_Å": {"H108": "O97 0.97", "Si112": "H114 1.48, H113 1.48, O104 1.63, N119 1.73", "N131": "N130 1.13, O132 1.19", "O132": "N131 1.19"}, "bader_charges_e": {"H108": 0.7, "Si112": 2.89, "N131": 0.14, "O132": -0.45, "sum over the atoms from the gas": -0.01}, "hirshfeld_charges_e": {"H108": 0.14, "Si112": 0.42, "N131": 0.22, "O132": -0.08}, "gap_eV": {"r²SCAN+rVV10": 5.14, "HSE06-D3(BJ)": 6.12}, "dipole_e_Å": 0.29}, {"state": "the path's start", "is": "a minimum", "energy_eV": -0.27, "lengths_Å": {"Si112–O132": 3.39, "H113–O132": 2.92, "Si112–H113": 1.48, "O132–N131": 1.18}}, {"state": "the saddle", "is": "a saddle", "energy_eV": 1.76, "lengths_Å": {"Si112–O132": 2.25, "H113–O132": 1.52, "Si112–H113": 1.55, "O132–N131": 1.52}, "angles_deg": {"H113–Si112–O132": 42, "N131–O132–Si112": 131, "Si112–H113–O132": 94, "N131–O132–H113": 173}, "imaginary_wavenumber_per_cm": 998, "stiff_vibrations_per_cm": [1352, 1845, 2248, 2272, 3390], "bonded_neighbours_Å": {"Si112": "H114 1.47, H113 1.55, O104 1.62, O132 2.25, N119 1.73", "H113": "Si112 1.55", "N131": "N130 1.11, O132 1.52", "O132": "N131 1.52, Si112 2.25"}, "bader_charges_e": {"Si112": 2.9, "H113": -0.39, "N131": 0.05, "O132": -0.51}, "hirshfeld_charges_e": {"Si112": 0.43, "H113": -0.03, "N131": 0.14, "O132": -0.14}, "gap_eV": {"r²SCAN+rVV10": 2.56, "HSE06-D3(BJ)": 3.64}, "dipole_e_Å": 0.32}, {"state": "the path's end", "is": "a minimum", "energy_eV": -4.39, "lengths_Å": {"Si112–O132": 1.64, "H113–O132": 0.98, "Si112–H113": 2.18, "O132–N131": 3.16}, "stiff_vibrations_per_cm": [1363, 2274, 2476, 3396, 3474], "bonded_neighbours_Å": {"Si112": "H114 1.47, O104 1.63, O132 1.64, N119 1.73", "H113": "O132 0.98", "N131": "N130 1.10", "O132": "H113 0.98, Si112 1.64"}, "bader_charges_e": {"Si112": 3.04, "H113": 0.68, "N131": -0.01, "O132": -1.49}, "hirshfeld_charges_e": {"Si112": 0.49, "H113": 0.12, "N131": 0.03, "O132": -0.29}, "gap_eV": {"r²SCAN+rVV10": 5.09, "HSE06-D3(BJ)": 6.21}, "dipole_e_Å": 0.17}, {"state": "the surface after the step", "is": "a minimum", "lengths_Å": {"Si112–O132": 1.64, "H113–O132": 0.98, "Si112–H113": 2.18}, "stiff_vibrations_per_cm": [1364, 2277, 3398, 3443], "bonded_neighbours_Å": {"Si112": "H114 1.47, O104 1.63, O132 1.64, N119 1.74", "H113": "O132 0.98", "O132": "H113 0.98, Si112 1.64"}, "bader_charges_e": {"Si112": 3.04, "H113": 0.69, "O132": -1.5}, "hirshfeld_charges_e": {"Si112": 0.5, "H113": 0.12, "O132": -0.28}, "gap_eV": {"r²SCAN+rVV10": 5.35, "HSE06-D3(BJ)": 6.2}, "band_edges_from_the_vacuum_eV": {"r²SCAN+rVV10": {"highest_filled": -6.56, "lowest_empty": -1.22}, "HSE06-D3(BJ)": {"highest_filled": -7.26, "lowest_empty": -1.06}}, "dipole_e_Å": 0.2}, {"state": "the leaving gas", "is": "a molecule of N₂", "stiff_vibrations_per_cm": [2479], "bonded_neighbours_Å": {"N131": "N130 1.10"}, "hirshfeld_charges_e": {"N131": 0.0}, "homo_lumo_gap_eV": {"r²SCAN+rVV10": 9.08, "HSE06-D3(BJ)": 10.75}}]}, "structures": {"about": "Positions in Å of the reacting groups and the atoms that hold them, with the vacuum along +z. The slab is periodic in its plane, so two bonded atoms may be printed a cell apart. The minima and saddles are r²SCAN+rVV10's.", "the path's start": "O104 4.96 11.68 14.25; Si112 4.10 11.57 15.64; H113 3.21 12.74 15.80; H114 5.06 11.53 16.77; N119 3.14 10.14 15.44; N130 7.59 14.95 15.41; N131 6.47 14.85 15.39; O132 5.29 14.74 15.35", "the saddle": "O104 4.91 11.71 14.26; Si112 4.00 11.60 15.60; H113 2.72 12.46 15.70; H114 4.82 11.84 16.81; N119 3.31 10.03 15.47; N130 5.29 15.55 15.42; N131 4.31 15.03 15.36; O132 3.44 13.78 15.48", "the path's end": "O104 4.91 11.72 14.28; Si112 3.90 11.65 15.55; H113 1.95 12.39 14.89; H114 4.64 11.98 16.78; N119 3.23 10.05 15.44; N130 5.52 15.19 15.28; N131 4.44 15.35 15.17; O132 2.68 12.74 15.44"}, "notes_on_the_results": {"doubts": ["Another proposed path, which might be lower, came to nothing in DFT. It reacted in another way first."]}, "run_times": ["search for the lowest product with the learned potential PET-MAD and D3(BJ), 2 runs (132 to 145 atoms): 492 to 955 s each on 16 vCPUs (AMD EPYC).", "first guesses at the step's saddles with the learned potential PET-MAD and D3(BJ), 2 runs (132 to 145 atoms): 638 to 643 s each on 16 vCPUs (AMD EPYC).", "relaxations with a learned potential, and not DFT, 3 runs (129 to 132 atoms): 24 to 53 s each on one shared H100.", "checks of the proposed structures with the learned potential PET-MAD and D3(BJ), 3 runs (132 to 145 atoms): 52 to 336 s each on 8 vCPUs (AMD EPYC).", "search for the step's paths with the learned potential PET-MAD and D3(BJ) (132 atoms): 8,753 s on 16 vCPUs (AMD EPYC).", "searches for saddles and their ends with a learned potential, and not DFT, 3 runs (132 atoms): 13 to 240 s each on one shared H100.", "single points of a molecule or a capped cluster in HSE06-D3(BJ), ωB97M-V, r²SCAN+rVV10, in a triple-zeta basis, in PySCF, 7 runs (2 to 11 atoms): 19 to 199 s each on 8 vCPUs (AMD EPYC).", "CCSD(T) of a molecule or a capped cluster in a triple-zeta basis, with MP2 in a quadruple-zeta one, in PySCF, 7 runs (2 to 11 atoms): 7 to 84 s each on 8 vCPUs (AMD EPYC, Intel Xeon)."]}